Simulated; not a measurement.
{"formula": "Na2ZnSe2", "space_group": "Ibam", "property": "spin–orbit splittings at the band edges", "method": {"name": "r²SCAN with spin–orbit coupling", "program": "dft", "known_error": "In our tests on 11 semiconductors with no atom heavier than tellurium, r²SCAN's split-off energies were typically 5% under the measured ones (in Carrier and Wei, arXiv:cond-mat/0403409), while its gaps are usually too narrow, and its spin splittings have had only one test against measurement (Sakano et al., arXiv:1205.3005)."}, "notes": ["The bands, and so the gap, were made self-consistent with spin–orbit coupling, with no atom moved.", "The crystal has an inversion, which with time reversal keeps every level twofold, so no band's spins are split.", "The remaining notes are on the crystal's structure and ground state.", "The gap in r²SCAN is typically 20 to 30% too narrow, by our tests."], "structure": {"cell": {"a": 6.598, "b": 11.713, "c": 6.106}, "sites": [["Na", "8j", 0.1603, 0.3608, 0], ["Zn", "4a", 0, 0, 0.25], ["Se", "8j", 0.2149, 0.1146, 0]], "relaxed_in": "r²SCAN", "starting_structure": "a calculated one from the Materials Project"}, "values": {"r²SCAN_gap_without_the_coupling_eV": 2.54, "r²SCAN_gap_with_the_coupling_eV": 2.43, "valence_top_at": "Γ", "conduction_bottom_at": "Γ", "valence_split_off_energy_eV": 0.36, "valence_spin_splitting_meV": 0, "valence_spin_splitting_coefficient_α_eV_Å": 0, "conduction_spin_splitting_meV": 0, "conduction_spin_splitting_coefficient_α_eV_Å": 0}, "measured": ["Measured: band gap 2.9 eV (powder, diffuse reflectance)."], "ground_state": {"method": "r²SCAN", "program": "dft", "energy_above_hull_meV_per_atom": 6, "magnetic_order": "none"}, "notes_on_the_results": {"notes": ["Without the coupling, the valence edge at Γ has three levels within 88 meV. With it, the second pair of levels there lies 51 meV lower than the first, and the third 387 meV lower. That fits one threefold level which the crystal field has split, with a split-off energy of 355 meV, though the levels' orbitals weren't examined.", "Without the coupling, the conduction edge isn't a threefold level that lies clear of the other bands, so it gets no split-off energy."]}, "run_times": {"this_property": ["r²SCAN+SOC single point with band energies (10 atoms, 48 k-points, with a search for the band edges over many further k-points): 10 s on 16 vCPUs (Intel Xeon)."]}}